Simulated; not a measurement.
{"formula": "BaSrAm2O6", "space_group": "P2_1/m", "property": "electric field gradients and quadrupole couplings", "method": {"name": "r²SCAN", "program": "dft", "known_error": "In our tests on 74 crystals, none a known magnet or with a U, 83 quadrupole couplings lay typically 10% from the measured ones, but small ones can be far off, and in four salts with nearly degenerate d orbitals Fe's Mössbauer splittings were mostly 1.6 to 3 times too large."}, "notes": ["The gradients are for atoms at rest. Vzz is the tensor's principal value of largest size. A coupling is the size of eQVzz/h, for the isotope's tabulated quadrupole moment Q (Stone, IAEA, INDC(NDS)-0833, 2021). A site's number counts its element's sites in the structure's order.", "Spin–orbit coupling is left out, which can move the gradients at and beside Am. In our tests it moved some heavy elements' by next to nothing, and Bi's in Bi₂Se₃ by over half.", "The gradients are those of the magnetic state, whose order, uneven filling of the orbitals or slight distortion can give a site a gradient or an asymmetry that the structure's symmetry forbids. Where it makes a site's atoms differ, the largest is given. An NQR line leaves out the hyperfine field of that order, which would split it.", "The remaining notes are on the crystal's structure and ground state.", "Rough estimates, from structures that learned potentials relaxed, put some other structures of this formula higher, and DFT didn't calculate them.", "Nearly all the compounds of Am from which the hull is built are copies of like elements' compounds, so a missing competing phase is likelier than usual.", "A partly filled 5f shell has several states in r²SCAN, and a calculation can end in one that is up to 0.1 eV per atom above the lowest, with another gap and another ranking of the magnetic orders. In our tests against measurement, r²SCAN bound trivalent americium too weakly, by about 0.8 eV for each Am atom, and tetravalent by 0.4. So it can make americium divalent where it really isn't.", "r²SCAN puts the filled 5f levels of americium too high and the empty ones too low, so the real gap may be much wider than r²SCAN's, as it was by 1.5 to 2 eV in our tests of three dioxides.", "r²SCAN can choose the wrong magnetic order, or give one to a crystal that really has none."], "caution": "Some of these results are doubtful; see the notes after them.", "structure": {"cell": {"a": 6.115, "b": 8.557, "c": 6.181, "beta": 89.84}, "sites": [["Ba", "2e", 0.0062, 0.25, 0.5311], ["Sr", "2e", 0.4903, 0.25, 0.0383], ["Am", "2a", 0, 0, 0], ["Am", "2d", 0.5, 0, 0.5], ["O", "2e", 0.5762, 0.25, 0.4559], ["O", "2e", 0.9032, 0.25, 0.9921], ["O", "4f", 0.2218, 0.0385, 0.2917], ["O", "4f", 0.2835, 0.0523, 0.7984]], "relaxed_in": "r²SCAN", "starting_structure": "a guess, made by putting other elements into another crystal's structure, with its cell estimated from like compounds, by learned potentials and a fit to DFT's volumes"}, "values": {"sites": {"Ba": {"Vzz_1e21_V_per_m2": -6.42, "asymmetry": 0.31, "isotope": "137Ba", "quadrupole_coupling_size_MHz": 36.7, "highest_NQR_line_MHz": 18.6}, "Sr": {"Vzz_1e21_V_per_m2": -6.48, "asymmetry": 0.12, "isotope": "87Sr", "quadrupole_coupling_size_MHz": 47.8, "highest_NQR_line_MHz": 7.95}, "Am1": {"Vzz_1e21_V_per_m2": null}, "Am2": {"Vzz_1e21_V_per_m2": null}, "O1": {"Vzz_1e21_V_per_m2": 2.98, "asymmetry": 0.31, "Vzz_axis": "along b", "isotope": "17O", "quadrupole_coupling_size_MHz": 1.84, "highest_NQR_line_MHz": 0.543}, "O2": {"Vzz_1e21_V_per_m2": 2.84, "asymmetry": 0.18, "Vzz_axis": "along b", "isotope": "17O", "quadrupole_coupling_size_MHz": 1.76, "highest_NQR_line_MHz": 0.524}, "O3": {"Vzz_1e21_V_per_m2": -1.73, "asymmetry": 0.87, "Vzz_axis": "at 87° to its shortest bond (to Am)", "isotope": "17O", "quadrupole_coupling_size_MHz": 1.07, "highest_NQR_line_MHz": 0.29}, "O4": {"Vzz_1e21_V_per_m2": 1.67, "asymmetry": 0.57, "Vzz_axis": "towards a neighbouring Am", "isotope": "17O", "quadrupole_coupling_size_MHz": 1.03, "highest_NQR_line_MHz": 0.293}}}, "ground_state": {"method": "r²SCAN", "program": "dft", "energy_above_hull_meV_per_atom": 14, "magnetic_order": "antiferromagnetic"}, "notes_on_the_results": {"notes": ["In 10²¹ V/m², Vzz comes out as −18.6 (asymmetry 0.46) at Am1 and −15.0 (asymmetry 0.79) at Am2. That isn't given as a value, since the f shell may be partly filled, and this calculation can't be relied on for which of its orbitals are filled.", "By Löwdin's projections, O1's p orbital along the axis of Vzz holds 1.54 electrons, and the two across it 1.66 each on average; O2's p orbital along the axis of Vzz holds 1.54 electrons, and the two across it 1.66 each on average; O3's p orbital along the axis of Vzz holds 1.65 electrons, and the two across it 1.60 each on average. These counts move charge from anions to cations, so they compare only between sites with like neighbours, and to about 0.03 electron. In our tests an imbalance of under 0.2 electron followed the gradient poorly.", "Where the asymmetry is near 1, Vzz's sign and axis say little.", "The remaining notes are on the crystal's structure and ground state.", "The ground state's moments on americium are the spins alone, without the orbital moments that spin–orbit coupling brings. The real moments on americium, and their order, may be quite different, or they may vanish."]}, "run_times": {"this_property": ["r²SCAN single point with electric field gradients (20 atoms, 108 k-points, spin-polarised): 86 s on 16 vCPUs (Intel Xeon).", "r²SCAN single point (20 atoms, 108 k-points, spin-polarised): 88 s on 16 vCPUs (Intel Xeon).", "Together these used 46 vCPU-minutes."]}}